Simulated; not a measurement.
{"formula": "CoNi2", "space_group": "I4_1/amd", "property": "relaxed structure and formation energy", "method": {"name": "r²SCAN", "program": "dft", "known_error": "On magnetic metals in our tests, it missed measured formation enthalpies by 0.08 eV per atom and volumes by 2% on average. Its competing phases and elements may have used any of our builds. Put on one zero, their energies agreed within 0.13 meV per atom in nine of ten, but about one magnetic run in fifty ended in another state."}, "notes": ["A learned potential took the relaxation's first steps, and DFT finished it. No distortion of lower symmetry was looked for, except any that an order of spins or orbitals brings, so the crystal may be unstable against one.", "The hull is built from a list of measured and predicted phases of these elements, in the same method. Most of those were relaxed by a learned potential and then loosely by DFT, which in a few left the potential's cell as it was.", "In our tests the cohesive energies of 22 transition metals missed by 0.4 eV per atom on average, and a compound carries its elements' errors in proportion.", "The states at the Fermi level are averaged over about 0.1 eV.", "A label such as Ni1 counts that element's sites, in the structure's order.", "The formation energy is relative to ferromagnetic fcc Co (lower in r²SCAN than its usual form) and ferromagnetic fcc Ni.", "r²SCAN puts the magnetic metals Cr, Fe and Co too low in energy beside many of their compounds, so one that has been made can seem unstable, most of all where that element is among its competing phases. In our tests, the formation energies of CoSb, Co₂P, Zr₂Co, HfCo₂, FeGe, FeSi and Cr₃Si lay about 0.1 to 0.2 eV per atom above measured ones, but those of Pt's alloys with Cr or Fe (CrPt₃, FePt, FePt₃ and Fe₃Pt) lay about as far below.", "r²SCAN can give a metal moments that are too large, or that the real one lacks, and can choose the wrong order."], "values": {"formation_energy_eV_per_atom": -0.003, "energy_above_hull_meV_per_atom": 13, "cohesive_energy_eV_per_atom": 4.68, "band_gap_eV": 0.0, "states_at_fermi_level_per_eV_per_atom": 0.78, "unenhanced_sommerfeld_coefficient_mJ_per_K2_per_mol_of_atoms": 1.85, "density_g_per_cm3": 9.2, "volume_Å3_per_atom": 10.61, "magnetic_order": "ferromagnetic", "kind_of_order_is_decided_in_this_method": true, "net_moment_μB_per_formula_unit": 3.39, "dimensions_of_bonding": 3, "is_polar": false, "nearest_neighbours_Å": {"Co–Co": 2.41, "Co–Ni": 2.43, "Ni–Ni": 2.45}, "neighbours": {"Co": "2 Co at 2.41 Å and 10 Ni at 2.43 to 2.49 Å [cuboctahedron]", "Ni1": "8 Ni (2 at 2.45, 2 at 2.46 and 4 at 2.49 Å) and 4 Co (2 at 2.47 and 2 at 2.48 Å) [cuboctahedron]", "Ni2": "6 Co (2 at 2.43 and 4 at 2.49 Å) and 6 Ni (4 at 2.45 and 2 at 2.46 Å) [cuboctahedron]"}, "lowest_mixture_of_other_formulas": [{"formula": "CoNi", "space_group": "Pmma", "share_of_atoms": 0.571, "formation_energy_eV_per_atom": -0.024, "structure_is_from": "our own calculations"}, {"formula": "CoNi8", "space_group": "I4/mmm", "share_of_atoms": 0.429, "formation_energy_eV_per_atom": -0.007, "structure_is_from": "Alexandria"}], "energy_above_that_mixture_meV_per_atom": 13}, "structure": {"origin_choice": 2, "cell": {"a": 3.524, "c": 20.503}, "sites": [["Co", "8e", 0, 0.25, 0.29], ["Ni", "8e", 0, 0.25, 0.1246], ["Ni", "8e", 0, 0.25, 0.7914]], "relaxed_in": "r²SCAN", "before_relaxation": {"source": "a calculated one from the Alexandria database", "space_group": "I4_1/amd", "origin_choice": 2, "cell": {"a": 3.529, "c": 21.023}, "sites": [["Co", "8e", 0, 0.25, 0.2902], ["Ni", "8e", 0, 0.25, 0.1244], ["Ni", "8e", 0, 0.25, 0.7914]]}}, "notes_on_the_results": {"notes": ["Another structure of this formula, one from Alexandria in space group Immm, lies 8 meV per atom below the crystal. That structure has a formation energy of −0.011 eV per atom and 10.6 Å³ per atom, and is listed with 3 atoms in its primitive cell. On its own mesh of k-points, that structure's gap is zero in r²SCAN."]}, "run_times": {"relaxation_and_ground_state": ["The learned potential PET-OMat, first guess at the structure, which DFT may not use (12 atoms): 9 s on 4 vCPUs (AMD EPYC).", "r²SCAN single point, 12 runs (12 atoms): from 10 s (256 k-points, light settings) to 35 s (256 k-points, spin-polarised, light settings) on 4 vCPUs (AMD EPYC), summing to 5.1 min.", "r²SCAN single point, 10 runs (spin-polarised): from 12 s to 75 s (both of those: 12 atoms, 675 k-points) on 16 vCPUs, summing to 4.3 min.", "r²SCAN relaxation, 4 runs (12 atoms, spin-polarised): from 17 s (288 k-points, 5 steps) to 40 s (288 k-points, 8 steps) on 16 vCPUs, summing to 1.9 min.", "r²SCAN single point, 5 runs (12 atoms, 256 k-points, spin-polarised, light settings): 89 s to 2.7 min each on 4 vCPUs (AMD EPYC), summing to 11 min.", "r²SCAN single point with band energies (12 atoms, 675 k-points, bands at 157 k-points, spin-polarised): 20 s on 16 vCPUs (AMD EPYC).", "Together these used 2.8 vCPU-hours."]}}